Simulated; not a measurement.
{"material": "amorphous Si₀.₇Al₀.₃O₁.₁₃N₀.₄₈ on GaN", "family": "amorphous insulators on GaN and silicon carbide", "design": {"channel": "GaN", "host": "Si", "guest": "Al", "share": 0.3, "nitrogen": 0.3}, "what": "one cell of amorphous Si₀.₇Al₀.₃O₁.₁₃N₀.₄₈", "formula": "Al14N22O54Si33", "method": "Quenched from the melt with the learned potential PET-MAD, which also gave the vibrations, and relaxed with its cell in r²SCAN (our DFT code). The gap with vibrations is from one snapshot, so its difference from the gap at rest is noisy. A gap is at Γ. It passes over one filled level for every 20 anions, and up to as many empty ones that are spread over fewer than ten atoms. The optical permittivity is from r²SCAN in VASP.", "check_against_measurements": {"summary": "Barriers for holes were compared with 18 photoemission values from three groups, mostly of simple oxides on GaN. A change of insulator within one group's values was 0.63 eV off, against 1.03 eV for predicting no change, but among the metal oxides alone it was hardly better than predicting no change. Barriers for electrons failed the same check (1.6 eV off, no better than no change), and oxynitrides, the interface's own dipole and the other properties are unchecked.", "properties": {"barrier for holes": {"bar": "missed, with an error in a change of 0.63 eV, where 0.5 was allowed and predicting no change gives 1.03", "least_change_taken_as_resolved": "0.65 eV"}}, "failed": {"barrier for electrons": "an error in a change of 1.63 eV, against a bar of 0.50 and 1.60 for predicting no change"}}, "known_limit": "Against 12 measured cases on GaN and SiC, ten of this method's conduction edges were within about 0.8 eV, as often high as low. MgO's was about 3 eV too low, and that of an oxide of Al and Ti 1.5 eV too high. So a change in the barrier for electrons between insulators was no better than predicting none.", "caveats": ["By our own rule, a cell is partly crystallised if its cations' strongest Bragg peak is over half a perfect crystal's. Glassy ones have 0.15 to 0.4 of it, and some lie between.", "The hybrid's gaps of these glasses can miss those of real films by about 2 eV either way. Silica's is 9.9 eV against a measured 8.9 (Afanas'ev and Stesmans, 2000), and MgO's barriers on GaN are 2.3 eV for holes and 0.1 for electrons, against a measured 1.2 and 2.8 (Supardan and colleagues, 2019)."], "quench_ps": 14.1, "partly_crystallised": false, "density_g_cm3": 2.479, "optical_permittivity_zz": 2.607, "gap_ev": {"r2scan": 4.22, "hse06": 5.181, "dielectric_dependent_pbe0": 7.159, "dielectric_dependent_pbe0_with_vibrations": 7.096}, "cations": {"Al": {"anions_around": 4.143, "median_bond_angstrom": 1.812}, "Si": {"anions_around": 4.061, "median_bond_angstrom": 1.687}}, "largest_force_left_ev_angstrom": 0.049, "structure_from_learned_potential": {"lattice_angstrom": [[11.858, 0.0, 0.0], [0.0, 11.858, 0.0], [0.0, 0.0, 11.858]], "sites_fractional": [["O", 0.5617, 0.701, 0.5126], ["O", 0.9626, 0.8087, 0.7467], ["O", 0.9662, 0.6291, 0.6254], ["Si", 0.6002, 0.1814, 0.5938], ["Si", 0.4609, 0.7466, 0.942], ["Si", 0.6601, 0.6618, 0.8179], ["Al", 0.4605, 0.3695, 0.4712], ["O", 0.9473, 0.6041, 0.975], ["N", 0.4607, 0.1714, 0.1461], ["O", 0.0047, 0.4172, 0.6559], ["Si", 0.2848, 0.4293, 0.2556], ["Si", 0.6309, 0.9006, 0.0363], ["Si", 0.3469, 0.8188, 0.3651], ["Si", 0.9143, 0.5132, 0.6683], ["O", 0.9994, 0.2322, 0.7571], ["O", 0.9493, 0.9552, 0.9121], ["Al", 0.8314, 0.4515, 0.4342], ["O", 0.6111, 0.1664, 0.7306], ["Al", 0.091, 0.8202, 0.402], ["O", 0.2863, 0.2486, 0.9641], ["O", 0.5373, 0.0816, 0.3463], ["Si", 0.9585, 0.0163, 0.3977], ["Al", 0.4271, 0.0568, 0.4362], ["O", 0.339, 0.778, 0.8802], ["Al", 0.2108, 0.0403, 0.4088], ["Si", 0.5631, 0.0964, 0.2123], ["Si", 0.049, 0.5568, 0.3168], ["Si", 0.8217, 0.1438, 0.2161], ["O", 0.1105, 0.4621, 0.0813], ["O", 0.7793, 0.3189, 0.4046], ["O", 0.4807, 0.1015, 0.5773], ["O", 0.0534, 0.8229, 0.5719], ["Si", 0.031, 0.2112, 0.8887], ["O", 0.5318, 0.6913, 0.844], ["O", 0.6575, 0.3658, 0.7676], ["N", 0.7198, 0.1301, 0.5388], ["O", 0.8322, 0.42, 0.9953], ["Si", 0.2585, 0.1556, 0.8666], ["O", 0.426, 0.6626, 0.0377], ["N", 0.3413, 0.6762, 0.3977], ["N", 0.6314, 0.5804, 0.6967], ["O", 0.7146, 0.6008, 0.9299], ["Si", 0.0574, 0.5847, 0.0599], ["Si", 0.5639, 0.8338, 0.2178], ["Si", 0.1165, 0.4309, 0.4847], ["Si", 0.8159, 0.2029, 0.4602], ["N", 0.2272, 0.8906, 0.3772], ["Si", 0.1923, 0.7414, 0.885], ["O", 0.3893, 0.3571, 0.3325], ["O", 0.3507, 0.063, 0.92], ["N", 0.2519, 0.3209, 0.1676], ["O", 0.3961, 0.6054, 0.6625], ["O", 0.0486, 0.0019, 0.7107], ["O", 0.7115, 0.2255, 0.9352], ["Si", 0.0512, 0.7221, 0.6777], ["O", 0.8325, 0.9567, 0.7064], ["Si", 0.8369, 0.5349, 0.9291], ["Si", 0.0149, 0.2815, 0.6304], ["Si", 0.2602, 0.313, 0.6506], ["O", 0.5242, 0.5054, 0.5008], ["N", 0.1687, 0.6658, 0.0045], ["O", 0.501, 0.2552, 0.8979], ["N", 0.4264, 0.7907, 0.2431], ["O", 0.9122, 0.1631, 0.9532], ["O", 0.2495, 0.4166, 0.7373], ["Al", 0.424, 0.1921, 0.0019], ["O", 0.9041, 0.9729, 0.5264], ["O", 0.6291, 0.819, 0.3412], ["N", 0.1841, 0.4753, 0.3516], ["N", 0.1258, 0.1048, 0.8899], ["O", 0.75, 0.5627, 0.3947], ["O", 0.6347, 0.7782, 0.1093], ["Si", 0.356, 0.0773, 0.6512], ["O", 0.5157, 0.874, 0.9569], ["N", 0.141, 0.3006, 0.56], ["N", 0.9859, 0.4671, 0.4174], ["Si", 0.7192, 0.4698, 0.7113], ["Al", 0.353, 0.2266, 0.2394], ["O", 0.0892, 0.313, 0.9522], ["O", 0.8689, 0.04, 0.1317], ["Al", 0.3016, 0.5812, 0.049], ["O", 0.7354, 0.7689, 0.7918], ["O", 0.6532, 0.8987, 0.5522], ["N", 0.1028, 0.6741, 0.3785], ["O", 0.3686, 0.9652, 0.7237], ["O", 0.0075, 0.5978, 0.1922], ["Si", 0.4099, 0.6443, 0.2666], ["Al", 0.2546, 0.5571, 0.6886], ["O", 0.0744, 0.0792, 0.4256], ["Si", 0.517, 0.5976, 0.6083], ["Al", 0.8193, 0.8774, 0.8337], ["Al", 0.3219, 0.928, 0.8565], ["Al", 0.7592, 0.9921, 0.5811], ["N", 0.1899, 0.541, 0.5502], ["N", 0.1623, 0.6757, 0.7557], ["N", 0.8383, 0.5119, 0.7859], ["Si", 0.8616, 0.0297, 0.9969], ["Al", 0.6123, 0.5896, 0.4017], ["O", 0.5726, 0.2931, 0.5256], ["N", 0.5815, 0.9652, 0.1564], ["Si", 0.2035, 0.3651, 0.0304], ["N", 0.1707, 0.8837, 0.8754], ["N", 0.8626, 0.1122, 0.3517], ["O", 0.5348, 0.5944, 0.2821], ["O", 0.9811, 0.8965, 0.3412], ["O", 0.3181, 0.1203, 0.3409], ["Al", 0.8177, 0.2812, 0.0195], ["Si", 0.5764, 0.8333, 0.4667], ["O", 0.3592, 0.3297, 0.5629], ["O", 0.2959, 0.0499, 0.5319], ["O", 0.8636, 0.2566, 0.1557], ["Si", 0.2196, 0.6071, 0.4273], ["O", 0.4474, 0.8919, 0.4489], ["O", 0.9209, 0.2287, 0.5494], ["Si", 0.0755, 0.9791, 0.8455], ["Si", 0.621, 0.252, 0.8388], ["Si", 0.9634, 0.9172, 0.6464], ["O", 0.6865, 0.1547, 0.2043], ["N", 0.7464, 0.949, 0.9594], ["O", 0.8027, 0.4615, 0.5935], ["O", 0.2933, 0.4551, 0.977], ["N", 0.3249, 0.5535, 0.1991], ["N", 0.29, 0.1845, 0.7255]]}, "structure_after_r2scan": {"lattice_angstrom": [[11.815, -0.229, -0.149], [-0.229, 12.139, 0.29], [-0.149, 0.29, 11.58]], "sites_fractional": [["O", 0.5638, 0.702, 0.5089], ["O", 0.9697, 0.8001, 0.7463], ["O", 0.9682, 0.6244, 0.6211], ["Si", 0.6032, 0.1824, 0.5907], ["Si", 0.4613, 0.7481, 0.9328], ["Si", 0.6662, 0.6573, 0.824], ["Al", 0.4636, 0.3727, 0.477], ["O", 0.9511, 0.6054, 0.9642], ["N", 0.4608, 0.1851, 0.1559], ["O", 0.9965, 0.4107, 0.6536], ["Si", 0.2804, 0.4331, 0.2595], ["Si", 0.6185, 0.9162, 0.0265], ["Si", 0.3405, 0.8213, 0.3613], ["Si", 0.9136, 0.5083, 0.6643], ["O", 0.0057, 0.2249, 0.7582], ["O", 0.9482, 0.9476, 0.9217], ["Al", 0.8253, 0.4474, 0.4267], ["O", 0.6139, 0.1692, 0.7313], ["Al", 0.0851, 0.8189, 0.3972], ["O", 0.2861, 0.2497, 0.9649], ["O", 0.539, 0.069, 0.348], ["Si", 0.9579, 0.0133, 0.3976], ["Al", 0.4271, 0.0514, 0.4395], ["O", 0.3414, 0.7752, 0.865], ["Al", 0.2108, 0.0357, 0.4102], ["Si", 0.5605, 0.1007, 0.2125], ["Si", 0.0455, 0.5583, 0.3137], ["Si", 0.8216, 0.1362, 0.2142], ["O", 0.1066, 0.4594, 0.0712], ["O", 0.7822, 0.3137, 0.3976], ["O", 0.4781, 0.1078, 0.5764], ["O", 0.0531, 0.8229, 0.5659], ["Si", 0.0349, 0.2001, 0.8932], ["O", 0.5463, 0.7082, 0.8431], ["O", 0.6481, 0.3687, 0.7592], ["N", 0.7191, 0.1274, 0.5397], ["O", 0.8449, 0.4172, 0.0027], ["Si", 0.2595, 0.1523, 0.874], ["O", 0.4299, 0.6613, 0.0317], ["N", 0.3373, 0.6807, 0.3965], ["N", 0.6324, 0.5834, 0.7008], ["O", 0.714, 0.5821, 0.9341], ["Si", 0.0616, 0.5818, 0.0512], ["Si", 0.553, 0.8467, 0.2114], ["Si", 0.1124, 0.434, 0.4865], ["Si", 0.8174, 0.1989, 0.4567], ["N", 0.2239, 0.8917, 0.3726], ["Si", 0.1979, 0.7435, 0.8794], ["O", 0.3853, 0.3626, 0.3397], ["O", 0.3532, 0.0676, 0.9363], ["N", 0.2481, 0.3262, 0.1726], ["O", 0.397, 0.6051, 0.6649], ["O", 0.0529, 0.9944, 0.7159], ["O", 0.7195, 0.2306, 0.9308], ["Si", 0.0515, 0.7198, 0.6738], ["O", 0.8364, 0.9484, 0.7097], ["Si", 0.8402, 0.5293, 0.9291], ["Si", 0.0157, 0.2803, 0.63], ["Si", 0.2615, 0.3154, 0.6566], ["O", 0.5258, 0.5086, 0.5046], ["N", 0.1756, 0.6622, 0.0008], ["O", 0.5048, 0.2533, 0.8985], ["N", 0.4162, 0.799, 0.236], ["O", 0.9127, 0.1532, 0.9515], ["O", 0.2482, 0.4136, 0.7431], ["Al", 0.4236, 0.1978, 0.0068], ["O", 0.9034, 0.9686, 0.5276], ["O", 0.6236, 0.8336, 0.3362], ["N", 0.1796, 0.4813, 0.3515], ["N", 0.1268, 0.0973, 0.9014], ["O", 0.7444, 0.5552, 0.3819], ["O", 0.6204, 0.7953, 0.1023], ["Si", 0.3553, 0.0811, 0.6569], ["O", 0.4962, 0.8838, 0.9462], ["N", 0.1412, 0.3065, 0.5614], ["N", 0.9807, 0.468, 0.4154], ["Si", 0.7162, 0.4733, 0.7086], ["Al", 0.3525, 0.2357, 0.2459], ["O", 0.0874, 0.3022, 0.9585], ["O", 0.8585, 0.0317, 0.1347], ["Al", 0.3044, 0.5785, 0.044], ["O", 0.7563, 0.7557, 0.8065], ["O", 0.6512, 0.8974, 0.5549], ["N", 0.099, 0.676, 0.3727], ["O", 0.3808, 0.9775, 0.7396], ["O", 0.009, 0.5926, 0.1823], ["Si", 0.4038, 0.6535, 0.2643], ["Al", 0.2535, 0.5552, 0.6942], ["O", 0.0766, 0.0751, 0.4247], ["Si", 0.5165, 0.5994, 0.6093], ["Al", 0.8181, 0.8763, 0.8431], ["Al", 0.3419, 0.9308, 0.8764], ["Al", 0.7599, 0.9908, 0.5829], ["N", 0.187, 0.5406, 0.553], ["N", 0.1652, 0.6762, 0.7518], ["N", 0.8389, 0.5068, 0.7843], ["Si", 0.8589, 0.0259, 0.9966], ["Al", 0.6126, 0.5941, 0.3997], ["O", 0.5776, 0.294, 0.518], ["N", 0.5691, 0.978, 0.1441], ["Si", 0.2001, 0.3657, 0.0305], ["N", 0.1812, 0.8833, 0.8864], ["N", 0.8607, 0.1071, 0.3541], ["O", 0.5315, 0.6152, 0.2802], ["O", 0.9765, 0.8997, 0.338], ["O", 0.32, 0.1222, 0.3459], ["Al", 0.829, 0.2794, 0.0172], ["Si", 0.5735, 0.8356, 0.4651], ["O", 0.367, 0.3373, 0.5767], ["O", 0.2942, 0.0388, 0.5393], ["O", 0.8786, 0.2438, 0.1534], ["Si", 0.2154, 0.6103, 0.4276], ["O", 0.4433, 0.8878, 0.4506], ["O", 0.9239, 0.2231, 0.5475], ["Si", 0.081, 0.9722, 0.8555], ["Si", 0.6221, 0.2541, 0.836], ["Si", 0.9663, 0.9105, 0.6495], ["O", 0.6875, 0.1556, 0.2011], ["N", 0.7382, 0.9554, 0.9505], ["O", 0.7957, 0.4638, 0.5885], ["O", 0.2924, 0.4557, 0.9744], ["N", 0.3248, 0.5555, 0.1993], ["N", 0.288, 0.1831, 0.7282]]}, "run_times": ["r²SCAN and HSE06 on the channel's crystal in our DFT code (4 atoms): 11 s on 16 vCPUs (Intel Xeon).", "melt, quench and vibrations of the glass with PET-MAD, 6 runs (123 atoms): 1,750 to 4,519 s each on 4 vCPUs (AMD EPYC, Intel Xeon).", "r²SCAN relaxation of the glass in our DFT code, 6 runs (123 atoms): 92 to 178 s each on 16 vCPUs (AMD EPYC, Intel Xeon).", "levels of the glass in our DFT code, once with HSE06 and twice with dielectric-dependent PBE0, 6 runs (123 atoms): 161 to 270 s each on 16 vCPUs (AMD EPYC, Intel Xeon).", "melt and quench of the insulator on the channel with PET-MAD, 10 runs (306 atoms): 695 to 3,487 s each on 16 vCPUs (AMD EPYC, Intel Xeon).", "r²SCAN relaxation of the stack in our DFT code, 10 runs (396 atoms): 318 to 1,191 s each on 16 vCPUs (AMD EPYC, Intel Xeon)."]}